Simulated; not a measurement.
{"formula": "BiCdNpO6", "space_group": "P-31c", "property": "band gap", "method": {"name": "HSE06, without phonons or spin–orbit coupling, but for the values that name the coupling", "program": "dft", "known_error": "In our three tests on gaps that end in an empty f level, HSE06 without spin–orbit coupling lay 0 to 1.1 eV above the measured optical gap."}, "notes": ["The change that spin–orbit coupling makes to the gap is from HSE06 made self-consistent with it."], "structure": {"cell": {"a": 5.622, "c": 9.783}, "sites": [["Bi", "2b", 0, 0, 0], ["Cd", "2c", "1/3", "2/3", 0.25], ["Np", "2d", "2/3", "1/3", 0.25], ["O", "12i", 0.038, 0.3659, 0.6341]], "relaxed_in": "r²SCAN", "starting_structure": "a calculated one from the Alexandria database"}, "values": {"band_gap_eV": 2.01, "gap_type": "indirect, but nearly direct", "valence_top_at": "M", "conduction_bottom_at": "Γ", "least_direct_gap_eV": 2.04, "least_direct_gap_at": "M", "band_gap_with_spin_orbit_eV": 1.72, "gap_type_with_spin_orbit": "direct, or nearly so", "least_direct_gap_with_spin_orbit_eV": 1.72}, "ground_state": {"method": "r²SCAN", "program": "dft", "energy_above_hull_meV_per_atom": 103, "band_gap_eV": 0.54, "band_gap_with_spin_orbit_eV": 0.37, "magnetic_order": "none"}, "notes_on_the_results": {"notes": ["The coupling changes the ground state's gap by at most a third, and on average narrows its direct gaps by under a third of the least one, so the bands are taken not to be inverted by it."]}, "run_times": {"this_property": ["HSE06 single point with band energies, 2 runs (18 atoms): 58 s (48 k-points, bands at 3 k-points) and 72 s (75 k-points, bands at 4 k-points) on 16 vCPUs (AMD EPYC).", "HSE06+SOC single point (18 atoms, 48 k-points): 22 min on 16 vCPUs (Intel Xeon).", "Together these used 6.3 vCPU-hours."]}}